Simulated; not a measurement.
{"formula": "Ag4IBr2Cl", "space_group": "I-42m", "property": "effective masses", "method": {"name": "r²SCAN+rVV10 without spin–orbit coupling or phonons, as the bare bands' conductivity masses, averaged over each edge's carriers at 300 K", "program": "The DFT code and BoltzTraP2 26.3.1", "known_error": "In our tests against HSE06 with spin–orbit coupling, r²SCAN's mean masses were 8% off for the electrons of 12 semiconductors and 13% off for the holes of nine, which were mostly too light."}, "notes": ["A carrier's mass is the harmonic mean over directions.", "The distance to the next band is the least at one k-point, among the states within 0.1 eV of the edge.", "Spin–orbit coupling on its heavy atoms can change the masses markedly.", "Spin–orbit coupling splits a degenerate valence top, and can make the holes' density-of-states mass lighter.", "The remaining notes are on the crystal's structure and ground state.", "r²SCAN+rVV10 puts Cu's and Ag's filled d levels too high, so such a compound's gap is typically 1 to 2 eV too narrow, and can close."], "values": {"electron_mass_mₑ": 0.25, "electron_density_of_states_mass_mₑ": 0.24, "effective_density_of_conduction_states_at_300_K_per_cm3": 3e+18, "conduction_bottom_at": "Γ", "distance_to_the_next_conduction_band_eV": 2.84, "hole_mass_mₑ": 1.3, "hole_masses_by_direction_mₑ": {"in the ab plane": 1.4, "along c": 1.2}, "hole_density_of_states_mass_mₑ": 2.4, "effective_density_of_valence_states_at_300_K_per_cm3": 9.1e+19, "valence_top_at": "Γ", "distance_to_the_next_valence_band_eV": 0.0}, "structure": {"cell": {"a": 6.099, "c": 12.828}, "sites": [["Ag", "8i", 0.2341, 0.2341, 0.3749], ["I", "2a", 0, 0, 0], ["Br", "4d", 0, 0.5, 0.25], ["Cl", "2b", 0, 0, 0.5]], "relaxed_in": "r²SCAN+rVV10", "starting_structure": "a calculated one from the Alexandria database"}, "ground_state": {"method": "r²SCAN+rVV10", "program": "dft", "energy_above_hull_meV_per_atom": 67, "magnetic_order": "none"}, "notes_on_the_results": {"notes": ["Two bands meet at the valence top, to within 5 meV."]}, "run_times": {"this_property": ["r²SCAN+rVV10 single point with band energies (8 atoms, 36 k-points, bands at 30 k-points): 14 s on 4 vCPUs (AMD EPYC).", "r²SCAN+rVV10 single point with band energies, 5 runs (8 atoms, 36 k-points): from 9 s (bands at 229 k-points) to 15 s (bands at 320 k-points) on 16 vCPUs, summing to 59 s.", "BoltzTraP2, band interpolation and Boltzmann transport (8 atoms, 4 bands, 472 irreducible k-points): 12 s on 4 vCPUs (Intel Xeon).", "Together these used 17 vCPU-minutes."]}}